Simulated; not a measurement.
{"formula": "CuNb2S4", "space_group": "P3m1", "property": "a calculation that gave no result", "of": {"calculation": "magnetocrystalline anisotropy", "settings": {"functional": "r2SCAN", "self-consistent": false}}, "method": {"name": "magnetocrystalline anisotropy, for the crystal as relaxed in r²SCAN+rVV10", "program": "dft"}, "caution": "The crystal's structure or ground state is in some doubt; see the notes after the results.", "structure": {"cell": {"a": 3.367, "c": 12.651}, "sites": [["Cu", "1a", 0, 0, 0], ["Nb", "1a", 0, 0, 0.2254], ["Nb", "1b", "1/3", "2/3", 0.7044], ["S", "1a", 0, 0, 0.5852], ["S", "1a", 0, 0, 0.8277], ["S", "1b", "1/3", "2/3", 0.0985], ["S", "1b", "1/3", "2/3", 0.3455]], "relaxed_in": "r²SCAN+rVV10", "starting_structure": "a calculated one from the Materials Project"}, "ground_state": {"method": "r²SCAN+rVV10", "program": "dft", "energy_above_hull_meV_per_atom": 33, "magnetic_order": "ferromagnetic", "kind_of_order_is_decided_in_this_method": false}, "notes_on_the_results": {"notes": ["The anisotropy is not settled, since the spins' response to spin–orbit coupling could not be solved.", "The remaining notes are on the crystal's structure and ground state.", "The crystal lies 33 meV per atom above another structure of this formula, one from our own calculations in space group Cm.", "The magnetic order is undecided, since the lowest states are too close to rank with confidence. DFT often gives a metal weak moments that the real one lacks, so this one's may not be real."]}, "run_times": {"this_calculation": ["r²SCAN single point with force-theorem magnetic anisotropy, stopped by an error (7 atoms, 363 k-points, spin-polarised): 26 s on 16 vCPUs (AMD EPYC)."]}}